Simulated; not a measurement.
{"formula": "PmRhTe", "space_group": "F-43m", "property": "effective masses", "method": {"name": "r²SCAN without spin–orbit coupling or phonons, as the bare bands' conductivity masses, averaged over each edge's carriers at 300 K", "program": "Our DFT code and BoltzTraP2 26.3.1", "known_error": "We have no test on the edges of a gap that may lie between d levels, whose masses depend strongly on the functional."}, "notes": ["The distance to the next band is the least at one k-point, among the states within 0.1 eV of the edge.", "Spin–orbit coupling on its heavy atoms can change the masses markedly.", "Real 4f levels, which are left out, can lie within the gap, and then take the place of a band edge.", "Spin–orbit coupling splits a degenerate valence top, and in our tests on nine cubic crystals made the holes' density-of-states mass 1.8 times lighter.", "The remaining notes are on the crystal's structure and ground state.", "Pm is calculated as trivalent, with its 4f electrons held in the core, so their moment and levels are left out. Its PAW file is pslibrary's, regenerated with an added f projector that was set by agreement with VASP.", "The ground state's values with spin–orbit coupling are our DFT code's without it, plus the changes that VASP finds in r²SCAN, since our DFT code can't add it with our PAW files that hold 4f electrons in the core."], "caution": "The crystal's structure or ground state is in some doubt; see the notes after the results.", "values": {"electron_mass_mₑ": 0.36, "electron_density_of_states_mass_mₑ": 1.5, "effective_density_of_conduction_states_at_300_K_per_cm3": 4.5e+19, "conduction_bottom_at": "Γ", "distance_to_the_next_conduction_band_eV": 0.26, "hole_mass_mₑ": 0.26, "hole_density_of_states_mass_mₑ": 0.84, "effective_density_of_valence_states_at_300_K_per_cm3": 1.9e+19, "valence_top_at": "Γ", "distance_to_the_next_valence_band_eV": 0.0}, "structure": {"cell": {"a": 6.608}, "sites": [["Pm", "4a", 0, 0, 0], ["Rh", "4c", 0.25, 0.25, 0.25], ["Te", "4b", 0.5, 0.5, 0.5]], "relaxed_in": "r²SCAN", "starting_structure": "a calculated one from the Alexandria database"}, "ground_state": {"method": "r²SCAN", "program": "our DFT code", "energy_above_hull_meV_per_atom": 0, "magnetic_order_without_4f_moments": "none"}, "notes_on_the_results": {"notes": ["Three bands meet at the valence top, to within 5 meV.", "The remaining notes are on the crystal's structure and ground state.", "Without spin–orbit coupling, a narrow gap in r²SCAN of a compound of Sb, Te, Hg or Tl can be too wide as well as too narrow."]}, "run_times": {"this_property": ["Our DFT code, r²SCAN single point with band energies, 6 runs (3 atoms, 7×7×7 k-mesh): from 9 s (bands at 35 k-points) to 22 s (bands at 320 k-points) on 4 vCPUs (Intel Xeon), summing to 85 s.", "BoltzTraP2, band interpolation and Boltzmann transport (3 atoms, 7 bands, 533 irreducible k-points): 25 s on 4 vCPUs (AMD EPYC).", "Together these used 7.3 vCPU-minutes."]}}